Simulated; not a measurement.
{"formula": "Hf2GaN", "space_group": "R-3m", "property": "plasma frequency and Fermi velocity", "method": {"name": "r²SCAN", "program": "The DFT code and BoltzTraP2 26.3.1", "known_error": "In our tests on 28 metals, its plasma frequencies missed the measured ones by 13% in the median and were mostly too high, most of all in the magnets Fe and FeSn, at 1.7 and 2.6 times the measured."}, "notes": ["BoltzTraP2 interpolated the bands from 1008 irreducible k-points. The sums over the Fermi surface are at 300 K, without spin–orbit coupling. The plasma frequency is Drude's, unscreened. All electrons are taken to have one mean free path λ, which isn't calculated. Correlations that make electrons heavier are left out."], "caution": "The crystal's structure or ground state is in some doubt; see the notes after the results.", "structure": {"cell": {"a": 3.202, "c": 20.767}, "sites": [["Hf", "6c", 0, 0, 0.2276], ["Ga", "3a", 0, 0, 0], ["N", "3b", 0, 0, 0.5]], "relaxed_in": "r²SCAN", "starting_structure": "a calculated one from the Alexandria database"}, "values": {"plasma_frequency_eV": 4.72, "rms_fermi_velocity_1e5_m_per_s": 6.48, "resistivity_times_mean_free_path_1e-16_ohm_m2": 15.1, "lowest_plasma_frequency_eV": 4.41, "highest_plasma_frequency_eV": 4.87, "resistivity_times_mean_free_path_along_best_axis_1e-16_ohm_m2": 14.8, "resistivity_times_mean_free_path_along_worst_axis_1e-16_ohm_m2": 15.7}, "ground_state": {"method": "r²SCAN", "program": "dft", "energy_above_hull_meV_per_atom": 98, "magnetic_order": "none"}, "notes_on_the_results": {"notes": ["The plasma frequency is 4.87 eV in the ab plane and 4.41 along c, with a root mean square of 4.72. On their own k-mesh, these sums have 0.31 states per eV and atom at the Fermi level.", "The resistivity times λ is 14.8 × 10⁻¹⁶ Ω m² in the ab plane and 15.7 along c, with a harmonic mean of 15.1.", "The remaining notes are on the crystal's structure and ground state.", "Another structure of this formula, one built by analogy with a form of Ti₂GaN, in space group P6_3/mmc, lies 53 meV per atom below the crystal."]}, "run_times": {"this_property": ["r²SCAN single point with band energies, 4 runs (4 atoms, 800 k-points): from 10 s (bands at 144 k-points) to 14 s (bands at 319 k-points) on 4 vCPUs (AMD EPYC), summing to 50 s.", "r²SCAN single point with band energies (4 atoms, 800 k-points, bands at 1,008 k-points): 7 s on 16 vCPUs (AMD EPYC).", "BoltzTraP2, band interpolation and Boltzmann transport, 3 runs (4 atoms, 4 bands): from 8 s (319 irreducible k-points) to 12 s (1,008 irreducible k-points) on 4 vCPUs (AMD EPYC), summing to 32 s.", "Together these used 7.3 vCPU-minutes."]}}